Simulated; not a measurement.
{"formula": "ZnPt(NH3)4(C2O4)2·4H2O", "space_group": "Immm", "property": "electric field gradients and quadrupole couplings", "method": {"name": "r²SCAN+rVV10", "program": "dft", "known_error": "In our tests on 74 crystals, 83 quadrupole couplings of various elements lay typically 10% from the measured ones, and within 25% four times in five, though small ones can be far off."}, "notes": ["The gradients are for atoms at rest. Vzz is the tensor's principal value of largest size. A coupling is the size of eQVzz/h, for the isotope's tabulated quadrupole moment Q (Stone, IAEA, INDC(NDS)-0833, 2021). A site's number counts its element's sites in the structure's order.", "Spin–orbit coupling is left out, which can move the gradients at and beside Pt. In our tests it moved some heavy elements' by next to nothing, and Bi's in Bi₂Se₃ by over half.", "Our tests had no ²H, and no ¹⁴N in a molecule. Where water or a CH₃, NH₃ or NH₄ group turns, a measured coupling is an average, and can be far smaller.", "The remaining notes are on the crystal's structure and ground state.", "In a crystal of molecules, the gap in r²SCAN+rVV10 was typically 35 to 45% narrower than by G₀W₀ in our tests.", "With spin–orbit coupling a gap in r²SCAN+rVV10 is usually too narrow, so it needn't be nearer the real one than the gap without."], "structure": {"cell": {"a": 7.11, "b": 7.093, "c": 15.03}, "sites": [["N", "8m", 0.2068, 0, 0.4048], ["H", "8l", 0, 0.3895, 0.3129], ["H", "8m", 0.1485, 0, 0.3427], ["H", "8m", 0.3612, 0, 0.0542], ["H", "16o", 0.2074, 0.3843, 0.0917], ["Zn", "2a", 0, 0, 0], ["Pt", "2c", 0.5, 0.5, 0], ["C", "8l", 0, 0.1103, 0.1809], ["O", "4e", 0.2843, 0, 0], ["O", "4j", 0.5, 0, 0.1476], ["O", "8l", 0, 0.1878, 0.2548], ["O", "8l", 0, 0.1913, 0.1057]], "relaxed_in": "r²SCAN+rVV10", "starting_structure": "a calculated one from the Open Quantum Materials Database"}, "values": {"sites": {"N": {"Vzz_1e21_V_per_m2": -2.24, "asymmetry": 0.24, "Vzz_axis": "at 67° to the line to its nearest atom, an H", "isotope": "14N", "quadrupole_coupling_size_MHz": 1.11, "highest_NQR_line_MHz": 0.896}, "H1": {"Vzz_1e21_V_per_m2": 3.25, "asymmetry": 0.13, "isotope": "2H", "quadrupole_coupling_size_MHz": 0.224, "highest_NQR_line_MHz": 0.175}, "H2": {"Vzz_1e21_V_per_m2": 3.2, "asymmetry": 0.0, "isotope": "2H", "quadrupole_coupling_size_MHz": 0.221, "highest_NQR_line_MHz": 0.166}, "H3": {"Vzz_1e21_V_per_m2": 3.27, "asymmetry": 0.16, "isotope": "2H", "quadrupole_coupling_size_MHz": 0.226, "highest_NQR_line_MHz": 0.179}, "H4": {"Vzz_1e21_V_per_m2": 3.16, "asymmetry": 0.06, "isotope": "2H", "quadrupole_coupling_size_MHz": 0.219, "highest_NQR_line_MHz": 0.167}, "Zn": {"Vzz_1e21_V_per_m2": 3.26, "asymmetry": 0.16, "isotope": "67Zn", "quadrupole_coupling_size_MHz": 9.62, "highest_NQR_line_MHz": 2.87}, "Pt": {"Vzz_1e21_V_per_m2": null}, "C": {"Vzz_1e21_V_per_m2": 3.72, "asymmetry": 0.32}, "O1": {"Vzz_1e21_V_per_m2": -14.2, "asymmetry": 0.68, "isotope": "17O", "quadrupole_coupling_size_MHz": 8.79, "highest_NQR_line_MHz": 2.45}, "O2": {"Vzz_1e21_V_per_m2": -12.1, "asymmetry": 0.74, "isotope": "17O", "quadrupole_coupling_size_MHz": 7.5, "highest_NQR_line_MHz": 2.07}, "O3": {"Vzz_1e21_V_per_m2": -13.8, "asymmetry": 0.32, "isotope": "17O", "quadrupole_coupling_size_MHz": 8.53, "highest_NQR_line_MHz": 2.51}, "O4": {"Vzz_1e21_V_per_m2": -10.9, "asymmetry": 0.77, "isotope": "17O", "quadrupole_coupling_size_MHz": 6.76, "highest_NQR_line_MHz": 1.86}}}, "ground_state": {"method": "r²SCAN+rVV10", "program": "dft", "energy_above_hull_meV_per_atom": 56, "magnetic_order": "none"}, "notes_on_the_results": {"notes": ["In 10²¹ V/m², Vzz comes out as +21.4 (asymmetry 0.10) at Pt. That isn't given as a value, since it's what is left of large parts that cancel, on which our codes have disagreed.", "By Löwdin's projections, N's p orbital along the axis of Vzz holds 1.56 electrons, and the two across it 1.37 each on average. These counts move charge from anions to cations, so they compare only between sites with like neighbours, and to about 0.03 electron. In our tests an imbalance of under 0.2 electron followed the gradient poorly."]}, "run_times": {"this_property": ["r²SCAN+rVV10 single point with electric field gradients (42 atoms, 120 k-points): 11 s on 16 vCPUs (AMD EPYC).", "r²SCAN+rVV10 single point (42 atoms, 120 k-points): 20 s on 16 vCPUs (AMD EPYC).", "Together these used 8.3 vCPU-minutes."]}}